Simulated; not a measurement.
{"material": "amorphous Sn₄₆In₂₇Al₁₆Zn₁₁ oxide", "nominal_atomic_percent": {"Al": 5.98, "In": 10.09, "O": 62.62, "Sn": 17.2, "Zn": 4.11}, "how_its_cells_were_made": "The learned potential PET-MAD-S 1.6 cooled 6 melts of about 99 atoms (starting temperature 3400 to 3900 K) at 74 to 87 K/ps, with its pressure corrected to DFT's, to 45% of their starting temperature, and then to 300 K in a few ps. VASP, in r²SCAN+rVV10 without spin, then relaxed each glass's atoms and volume at 0 K. Springs kept the hot anions from pairing. So fast a quench leaves more disorder than a real glass has, and the composition may really crystallise or unmix.", "cell": "Number 4 of 6. One cell's values scatter about the glass's.", "atoms_in_the_cell": {"Al": 6, "In": 10, "O": 62, "Sn": 17, "Zn": 4}, "structure": {"method": "A learned potential's quench, last relaxed in r²SCAN+rVV10 by our DFT code.", "cubic_cell_side_angstrom": 10.792, "positions_angstrom": {"Al": [[1.16, 5.8, 4.19], [5.93, 7.89, 6.67], [8.85, 5.08, 3.26], [6.86, 6.49, 8.94], [2.82, 10.67, 9.12], [7.13, 3.39, 9.04]], "In": [[8.97, 8.61, 3.39], [1.84, 2.88, 8.34], [0.93, 3.06, 2.62], [4.34, 7.91, 9.94], [4.38, 5.07, 7.99], [6.12, 3.13, 2.43], [8.19, 9.84, 6.02], [3.46, 3.41, 5.21], [0.8, 8.65, 5.58], [3.75, 5.51, 2.23]], "O": [[1.24, 10.49, 8.38], [5.92, 0.97, 6.49], [0.85, 7.86, 7.52], [5.52, 10.02, 2.69], [7.6, 1.63, 1.83], [9.65, 3.56, 2.67], [2.61, 4.43, 6.95], [7.99, 0.19, 10.5], [7.12, 8.44, 4.62], [10.29, 1.26, 1.77], [4.19, 10.72, 8.05], [4.97, 1.31, 1.33], [2.52, 1.85, 2.06], [1.91, 4.2, 4.07], [6.16, 1.96, 9.3], [2.88, 6.39, 8.82], [6.16, 7.12, 10.54], [7.38, 2.49, 4.28], [4.08, 1.28, 4.32], [2.69, 9.07, 9.81], [4.84, 9.24, 5.75], [9.68, 9.26, 9.04], [0.39, 6.6, 10.14], [8.87, 6.72, 2.43], [7.83, 5.14, 4.79], [10.23, 5.59, 4.41], [1.83, 6.84, 5.35], [5.26, 7.17, 8.18], [9.47, 8.06, 5.54], [0.15, 2.06, 7.4], [7.76, 8.89, 1.44], [3.16, 6.88, 0.66], [0.28, 9.03, 0.55], [4.87, 4.05, 1.03], [10.53, 1.21, 10.04], [7.98, 3.49, 7.49], [0.29, 8.89, 3.44], [2.74, 1.84, 6.54], [2.39, 10.16, 1.39], [2.15, 10.32, 5.44], [5.48, 6.88, 2.54], [6.18, 4.83, 9.03], [10.24, 5.42, 7.42], [8.37, 6.33, 9.95], [10.32, 10.43, 6.31], [2.59, 1.39, 9.98], [5.52, 9.91, 10.19], [8.57, 3.53, 10.13], [5.28, 3.89, 6.3], [4.73, 4.24, 3.69], [3.34, 3.86, 9.56], [8.61, 10.64, 4.06], [0.12, 1.89, 4.31], [7.44, 6.72, 7.21], [7.39, 4.78, 2.1], [3.31, 8.91, 3.35], [5.11, 6.84, 5.42], [8.21, 0.65, 7.62], [1.73, 6.46, 2.65], [2.16, 4.2, 1.17], [6.83, 9.24, 7.52], [0.64, 4.06, 9.67]], "Sn": [[6.49, 10.59, 1.04], [6.87, 2.66, 6.17], [1.7, 8.38, 2.09], [9.07, 1.65, 3.43], [9.0, 1.85, 0.31], [5.19, 8.33, 3.95], [3.68, 0.2, 2.67], [9.0, 6.18, 6.06], [0.92, 1.03, 5.87], [6.3, 0.14, 8.5], [0.77, 8.51, 9.34], [4.03, 0.2, 6.06], [10.08, 0.34, 8.28], [7.16, 6.66, 1.36], [3.57, 2.66, 0.44], [9.84, 5.19, 9.35], [2.06, 5.45, 10.37]], "Zn": [[0.88, 0.3, 0.65], [5.95, 5.31, 4.81], [9.06, 9.16, 0.04], [1.63, 6.14, 7.16]]}}, "density": {"method": "The volume that VASP's r²SCAN+rVV10 gave after the learned potential's quench.", "known_error": "It was 4% from the measured density (root mean square) in 45 oxide glasses and dense films.", "g_per_cm3": 6.05}, "thermal_conductivity": {"method": "Calculated by the harmonic theory of Allen and Feldman, in r²SCAN+rVV10 without spin, by our plane-wave PAW DFT code. That relaxed the cell's atoms again at its volume, to 0.003 eV/Å, and found its force constants by perturbation theory, at 500 eV and Γ. They were interpolated to 4×4×4 wavevectors, with the long-ranged forces of the Born charges. A mode's diffusivity sums its couplings to the others by the heat flux, and we gave that sum's delta function a Gaussian's standard deviation of 1.2 meV, which is four spacings of the lower half of the modes. The modes have Bose–Einstein statistics, and the structure is frozen at every temperature. Anharmonicity, the long free paths of sound waves, any electrons' heat and a film's interfaces are left out.", "known_error": "It usually reads low, and it failed its check on films. For about 55 bulk oxide glasses at room temperature, it gave a median 0.8 of the measured value, and 0.65 to 1.1 for eight in ten. About a quarter of those were measured as diffusivities, which we multiplied by our own heat capacities. For 19 oxide and nitride films the median was 0.8 too, but that range was 0.5 to 1.6, and it predicted the changes between one laboratory's films no better than assuming none. In–Zn and In–Ga–Zn oxides read 0.45 to 0.75, and no oxide of Hf or Zr could be checked. Other temperatures are nearly unchecked, and the cold values can be much lower still, as Si₃N₄'s was at 100 K.", "at_300_k_w_per_m_k": 0.804, "along_x_y_and_z_at_300_k_w_per_m_k": [0.849, 0.776, 0.786], "by_temperature_w_per_m_k": {"100 K": 0.427, "150 K": 0.576, "200 K": 0.68, "250 K": 0.753, "300 K": 0.804, "400 K": 0.865, "500 K": 0.899, "600 K": 0.919}}, "dielectric_response": {"method": "Perturbation theory in r²SCAN+rVV10 by our DFT code, on a shifted 2×2×2 mesh, with the ions' part from the harmonic modes at Γ. One soft mode can dominate that part in a cell.", "known_error": "These weren't themselves checked against measurements. In 356 oxide cells both constants were a median 2% above those of a method in VASP, whose static constant erred by about 25% against measured oxides. That one was 1.6 to 1.8 times too high for five of nine films with much La or Zr, and only 0.4 to 0.6 of the four highest measured constants, those of Nb₂O₅, SrTa₂O₆, LaLuO₃ and a bismuth borate.", "electronic_dielectric_constant": 4.05, "static_dielectric_constant": 15.0, "mean_born_charges_e": {"Al": 2.84, "In": 3.36, "O": -2.04, "Sn": 3.96, "Zn": 2.12}}, "run_times": ["r²SCAN+rVV10 relaxation, perturbation theory with a field and Allen–Feldman sums in our DFT code (99 atoms): 613 s on 16 vCPUs (AMD EPYC)."]}